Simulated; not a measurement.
{"formula": "CuNi9O10", "space_group": "P-1", "property": "lattice thermal conductivity", "of": {"temperature_K": 300}, "method": {"name": "the phonons' Boltzmann equation with three-phonon, four-phonon and isotope scattering but none by spins, and wave-like tunnelling between branches, on forces from r²SCAN+U", "program": "The DFT code, phono3py 4.13 and FourPhonon 1.3, with our own scripts for the force constants", "known_error": "In our test of r²SCAN near 300 K on 44 crystals that are bonded in three dimensions, it lay typically 13% above single crystals' measured values and 50% above polycrystals', and one in ten was off by a factor of 2. None of those was a metal or a magnet, or held hydrogen."}, "notes": ["The conductivity is a mean over directions, for the perfect lattice as it is at 0 K, whether or not that survives to this temperature.", "The force constants were fitted to the forces in 142 randomly displaced supercells, with Born charges found by perturbation theory with PBEsol+U, on the crystal as relaxed in that, with a U of 7 eV on Cu and 6.2 eV on Ni.", "The forces are those of the ferrimagnetic state that was calculated, at 0 K. Heat that the spins carry is left out, and so is their scattering of phonons. That scattering would lower the lattice's part, above all where the spins are disordered. In our test at 300 K, MnF₂, MnO and MnTe, and NiO and Fe₂O₃ with a U, came out at 0.7 to 1.4 times their measured conductivities, but Cr₂O₃ at 3.4 times.", "The strongest bonds set the cubic forces' share, which says little of a loosely held atom.", "The carriers' medians are weighted by the heat that each mode carries, and that of the free path needn't be the product of the other two. These medians follow whichever modes still carry the heat, so more scattering can raise them.", "Branches are counted from the lowest at each wavevector.", "The phonons' mesh has 343 wavevectors, and a listed mode's share of the heat is that of all its equivalent wavevectors together. The modes nearest Γ also stand for the longer waves that the mesh misses, so their shares, and those of the lowest frequencies, depend on the mesh.", "Tunnelling between branches is in the conductivity, and is left out of the shares of the heat and of the medians.", "This cell is nearly made up of copies of a smaller one, whose branches it folds together, so tunnelling's share isn't settled. In our test, on structures that a learned potential relaxed and with its forces, practically pure MgO, Si and AlN in cells of 16 to 64 atoms got 11 to 25% less conductivity than in their own cells, and up to 22% of it counted as tunnelling, against under 1%.", "The crystal is taken as perfectly ordered, and any mixing of its elements on one kind of site, as in a solid solution, would usually lower the conductivity, and greatly if their masses differ widely.", "An element's sites are numbered in the order in which the structure lists them.", "The heat capacity and the diffusivity too are the vibrations' alone.", "Wavevectors q are in the reciprocal axes of the conventional cell.", "The remaining notes are on the crystal's structure and ground state.", "r²SCAN binds monovalent Cu in oxides too weakly against divalent Cu and the metal, by about 0.1 eV for each Cu atom in our test against measurement. So it makes Cu₂O unstable against CuO and Cu, though the real one is stable.", "r²SCAN+U can choose the wrong magnetic order, or give one to a crystal that really has none."], "caution": "The crystal's structure or ground state is in some doubt; see the notes after the results.", "values": {"conductivity_W_per_m_K": 12, "conductivity_by_axis_W_per_m_K": {"a": 13, "b": 13, "c": 11}, "principal_conductivities_W_per_m_K": [11, 11, 14], "isotopically_pure_conductivity_W_per_m_K": 12, "conductivity_in_100_nm_grains_W_per_m_K": 8.1, "conductivity_by_axis_within_one_100_nm_grain_W_per_m_K": {"a": 8.9, "b": 8.1, "c": 7.8}, "frequency_below_which_heat_is_carried_in_100_nm_grains_cm-1": {"50%": 120, "90%": 248}, "percent_of_heat_by_the_lowest_three_branches_in_100_nm_grains": 60, "lattice_thermal_diffusivity_mm2_per_s": 3.3, "isochoric_heat_capacity_MJ_per_m3_K": 3.68, "heat_carriers": {"median_free_path_nm": 47, "median_speed_km_per_s": 3.5, "median_lifetime_ps": 11, "percent_of_heat_capacity_that_carries_half_the_heat": 0.87}, "frequency_below_which_heat_is_carried_cm-1": {"50%": 93, "90%": 220}, "percent_of_heat_by_frequency_cm-1": {"0 to 50": 15, "50 to 100": 38, "100 to 150": 24, "150 to 200": 9, "200 to 250": 7, "250 to 300": 3, "over 300": 3}, "percent_of_heat_by_branch": {"1": 25, "2": 24, "3": 24, "4": 5, "5": 3, "6": 1, "7 to 60": 19}, "modes_that_carry_the_most_heat": [{"branch": 3, "at": "q = (0, 1/7, −1/7)", "equivalent_wavevectors": 2, "frequency_cm-1": 68, "speed_km_per_s": 6.8, "lifetime_ps": 42, "percent_of_heat": 3.9}, {"branch": 1, "at": "q = (1/7, −1/7, 0)", "equivalent_wavevectors": 2, "frequency_cm-1": 40, "speed_km_per_s": 3.6, "lifetime_ps": 110, "percent_of_heat": 3.4}, {"branch": 3, "at": "q = (1/7, 0, 0)", "equivalent_wavevectors": 2, "frequency_cm-1": 68, "speed_km_per_s": 6.8, "lifetime_ps": 24, "percent_of_heat": 2.7}, {"branch": 1, "at": "q = (0, 1/7, 0)", "equivalent_wavevectors": 2, "frequency_cm-1": 31, "speed_km_per_s": 3.5, "lifetime_ps": 100, "percent_of_heat": 2.6}, {"branch": 1, "at": "q = (1/7, −1/7, 1/7)", "equivalent_wavevectors": 2, "frequency_cm-1": 46, "speed_km_per_s": 3.5, "lifetime_ps": 81, "percent_of_heat": 1.9}, {"branch": 3, "at": "q = (0, 1/7, 0)", "equivalent_wavevectors": 2, "frequency_cm-1": 59, "speed_km_per_s": 6.6, "lifetime_ps": 17, "percent_of_heat": 1.6}, {"branch": 1, "at": "q = (1/7, 1/7, 0)", "equivalent_wavevectors": 2, "frequency_cm-1": 53, "speed_km_per_s": 3.5, "lifetime_ps": 72, "percent_of_heat": 1.4}, {"branch": 3, "at": "q = (0, 0, 1/7)", "equivalent_wavevectors": 2, "frequency_cm-1": 53, "speed_km_per_s": 6.9, "lifetime_ps": 14, "percent_of_heat": 1.2}], "heat_capacity_weighted_anharmonic_linewidth_percent_of_frequency": 2.1, "cubic_forces_at_classical_thermal_displacements_percent_of_harmonic": 18, "four_phonon_percent_of_heat_carrying_phonons_scattering": 9, "tunnelling_percent_of_conductivity": null}, "structure": {"cell": {"a": 5.111, "b": 5.928, "c": 6.589, "alpha": 102.6, "beta": 97.57, "gamma": 105.79}, "sites": [["Cu", "1a", 0, 0, 0], ["Ni", "1c", 0, 0.5, 0], ["Ni", "2i", 0.2, 0.9004, 0.4004], ["Ni", "2i", 0.2018, 0.4017, 0.3992], ["Ni", "2i", 0.3971, 0.2959, 0.8013], ["Ni", "2i", 0.4002, 0.796, 0.7998], ["O", "2i", 0.0973, 0.4475, 0.6988], ["O", "2i", 0.1001, 0.9492, 0.7015], ["O", "2i", 0.2918, 0.8568, 0.097], ["O", "2i", 0.3158, 0.3713, 0.1069], ["O", "2i", 0.4986, 0.2472, 0.4988]], "relaxed_in": "r²SCAN+U (U = 2.4 eV on Ni)", "starting_structure": "a calculated one from the Materials Project"}, "ground_state": {"method": "r²SCAN+U", "program": "dft", "energy_above_hull_meV_per_atom": 26, "magnetic_order": "ferrimagnetic", "kind_of_order_is_decided_in_this_method": false}, "notes_on_the_results": {"notes": ["The direction of the lowest principal value lies 14° from the normal to a and b.", "The conductivity would be 9% higher without four-phonon scattering, and unchanged in the relaxation-time approximation.", "Our own correction for the longest sound waves, which phono3py's mesh samples poorly, gives 12% of the conductivity.", "The grains' walls are taken to scatter every phonon. The conductivity in grains includes 1.1 W/(m K) of tunnelling, which was calculated again with the walls' scattering added to the modes' widths. The values by axis within one grain include tunnelling.", "Tunnelling isn't calculated again for the mean values without four-phonon scattering and with one isotope of each element, but is held at 1.0 W/(m K).", "By the fitted force constants, the lowest optical mode at Γ is 159 cm⁻¹, moving the atoms mostly along b, with 49% of its kinetic energy on Ni (18% on Ni2 and 15% on Ni1) and 43% on Cu; and the lowest mode of the waves that double the cell, at q = (0, 1/2, 1/2), is 84 cm⁻¹, with 60% of its kinetic energy on Ni (26% on Ni2 and 24% on Ni4) and 40% on O (21% on O2). A mode can be low because its atoms are heavy, so these shares needn't show which atom is held most loosely. But a separate calculation by frozen waves gave 65 cm⁻¹ for the lowest mode of the waves that double the cell. So at least one of the two calculations is off there, and the conductivity may be too.", "A separate calculation of its harmonic spectrum, by frozen waves, found no imaginary mode at its own wavevectors.", "The remaining notes are on the crystal's structure and ground state.", "The magnetic order is undecided, since the lowest states are too close to rank with confidence.", "The gap depends on the order: in r²SCAN+U and on the same k-points, another state, with opposed spins and no net moment, has a gap that is 0.06 eV wider.", "The crystal has moments on Cu, which has no U, and in our tests on such compounds the gap in r²SCAN+U was typically a third of HSE06's."]}, "run_times": {"this_property": ["Drawing of randomly displaced supercells: 4 s on 4 vCPUs (AMD EPYC).", "r²SCAN+U single point, 146 runs (spin-polarised): from 17 s (60 atoms, 2×2×2 k-mesh) to 4.8 min (100 atoms, 12 k-points) on 16 vCPUs, summing to 3.0 h.", "PBEsol+U single point, 4 runs (20 atoms, spin-polarised): from 23 s (36 k-points, light settings) to 47 s (60 k-points) on 4 vCPUs (Intel Xeon), summing to 2.1 min.", "PBEsol+U single point (20 atoms, 240 k-points, spin-polarised): 33 s on 16 vCPUs (Intel Xeon).", "PBEsol+U search for the lowest filling of the orbitals, 2 runs (20 atoms, 18 k-points, spin-polarised, light settings): 33 to 43 s each on 4 vCPUs (Intel Xeon).", "PBEsol+U relaxation (20 atoms, 60 k-points, spin-polarised, 5 steps): 16 s on 16 vCPUs (AMD EPYC).", "PBEsol+U single point with band energies, 3 runs (20 atoms, 240 k-points, spin-polarised): from 21 s (bands at 30 k-points) to 56 s (bands at 45 k-points) on 16 vCPUs, summing to 1.8 min.", "PBEsol+U DFPT permittivity and Born charges with their ground state (20 atoms, 144 k-points, further k-points of its own for the field's response, spin-polarised): 2.1 min on 16 vCPUs (AMD EPYC).", "phono3py and FourPhonon, phonon Boltzmann transport with three-phonon scattering and randomly sampled four-phonon processes, after a fit of force constants to given forces (20 atoms, 343 three-phonon q-points): 17 min on 16 vCPUs (Intel Xeon).", "Together these used 53 vCPU-hours."]}}